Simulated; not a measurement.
{"formula": "RbEuZnSe3", "space_group": "Cmcm", "property": "band gap", "method": {"name": "HSE06, without phonons or spin–orbit coupling", "program": "our DFT code", "known_error": "In our tests on three rock-salt chalcogenides of divalent europium, HSE06's gap was 1 to 1.5 eV narrower than the measured one, and we have no test on its other compounds."}, "notes": ["Whether the gap is direct is judged in the zone of the magnetic cell, which is twice as large as the crystal's primitive cell and folds its bands.", "With divalent europium this gap depends on the code: VASP's is usually about 0.3 eV narrower than our DFT code's.", "HSE06 with spin–orbit coupling isn't set up here for magnets.", "The remaining notes are on the crystal's structure and ground state.", "r²SCAN puts Eu's filled 4f levels too high, which narrows the gap of a compound of divalent Eu or closes it, and its volume can be 5% too small."], "caution": "The crystal's structure or ground state is in some doubt; see the notes after the results.", "values": {"band_gap_eV": 0.46, "gap_type": "indirect", "least_direct_gap_eV": 0.78, "band_gap_with_spin_orbit_eV": null}, "structure": {"cell": {"a": 4.191, "b": 14.824, "c": 11.22}, "sites": [["Rb", "4c", 0, 0.2587, 0.25], ["Eu", "4a", 0, 0, 0], ["Zn", "4c", 0, 0.5403, 0.25], ["Se", "4c", 0, 0.9417, 0.25], ["Se", "8f", 0, 0.3725, 0.5666]], "relaxed_in": "r²SCAN+rVV10", "starting_structure": "a calculated one, made by putting other elements into a structure from the Materials Project or the Crystallography Open Database and relaxing it with the learned potential PET-OMat"}, "ground_state": {"method": "r²SCAN+rVV10", "program": "our DFT code", "energy_above_hull_meV_per_atom": 26, "band_gap_eV": 0.0, "magnetic_order": "antiferromagnetic", "kind_of_order_is_decided_in_this_method": false}, "notes_on_the_results": {"notes": ["The remaining notes are on the crystal's structure and ground state.", "The magnetic order is undecided, since the lowest states are too close to rank with confidence.", "r²SCAN+rVV10 can choose the wrong magnetic order in a metal."]}, "run_times": {"this_property": ["Our DFT code, HSE06 single point with band energies, 3 runs (24 atoms, 12 k-points, spin-polarised): from 2.8 min (bands at 4 k-points) to 3.6 min (bands at 9 k-points) on 32 vCPUs (Intel Xeon), summing to 9.5 min.", "Our DFT code, PBEsol+U single point (24 atoms, 4 k-points, spin-polarised): 52 s on 4 vCPUs (Intel Xeon).", "Our DFT code, PBEsol+U search for the lowest filling of the orbitals (24 atoms, 4 k-points, spin-polarised, light settings): 15 min on 4 vCPUs (Intel Xeon).", "Our DFT code, PBEsol+U single point (24 atoms, 4 k-points, spin-polarised): 20 s on 4 vCPUs (Intel Xeon).", "Together these used 6.2 vCPU-hours."]}}